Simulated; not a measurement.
{"formula": "BiCuF6", "space_group": "R-3", "property": "band gap and magnetic moments under pressure", "method": {"name": "r²SCAN, from cells of slightly less and more volume with the shape and atoms relaxed, at 0 K", "program": "dft", "known_error": "In our tests of r²SCAN on nine mostly stiff crystals without moments, the gap's dE/d ln V was on average 1.0 eV from the measured one and its dE/dP 7 meV per GPa, though a soft crystal's error per GPa can be many times that, and those tests say nothing of a magnet's slopes."}, "notes": ["The slopes leave out spin–orbit coupling, which can change them.", "The remaining notes are on the crystal's structure and ground state.", "r²SCAN can choose the wrong magnetic order, or give one to a crystal that really has none."], "caution": "The crystal's structure or ground state is in some doubt; see the notes after the results.", "structure": {"cell": {"a": 5.244, "c": 14.45}, "sites": [["Bi", "3a", 0, 0, 0], ["Cu", "3b", 0, 0, 0.5], ["F", "18f", 0.0365, 0.3773, 0.2432]], "relaxed_in": "r²SCAN", "starting_structure": "a calculated one, made by putting other elements into a structure from the Materials Project or the Crystallography Open Database and relaxing it with the learned potential PET-OMat"}, "values": {"gap_slope_with_pressure_meV_per_GPa": 102, "gap_slope_with_log_volume_eV": -1.49, "least_direct_gap_slope_with_log_volume_eV": -1.55, "log_moment_slope_with_log_volume": -0.28, "hydrostatic_bulk_modulus_GPa": 14.6}, "ground_state": {"method": "r²SCAN", "program": "dft", "energy_above_hull_meV_per_atom": 31, "band_gap_eV": 0.96, "band_gap_with_spin_orbit_eV": 0.92, "magnetic_order": "antiferromagnetic"}, "notes_on_the_results": {"notes": ["With 2% less and more volume (steps of 0.02 in ln V), and the shape and atoms relaxed, in the same magnetic order, the pressure changes by +0.33 and −0.25 GPa, which is a bulk modulus of 14.6 GPa. Each 1% of volume changes a by 0.53% and c by −0.06%.", "The r²SCAN gap changes by +29 meV when squeezed and by −31 meV when stretched, so dE/d ln V is −1.49 eV and dE/dP is 102.3 meV per GPa.", "The least direct gap changes by +30 meV when squeezed and by −32 meV when stretched, so its dE/d ln V is −1.55 eV and its dE/dP is 106.7 meV per GPa.", "The integral of the spin density's size, which is 0.25 μB per atom, changes by +0.53% when squeezed and by −0.59% when stretched, so d ln m/d ln V is −0.28.", "The remaining notes are on the crystal's structure and ground state.", "In its magnetic order, a distortion strains the crystal by up to 0.3%, which is averaged out in the structure that is given.", "Without a U, the gap in r²SCAN of a compound with moments on an open d shell can be several times too narrow."]}, "run_times": {"this_property": ["r²SCAN relaxation in a fixed cell, 9 runs (16 atoms, 168 k-points, spin-polarised): from 22 s (1 step) to 59 s (3 steps) on 16 vCPUs (AMD EPYC), summing to 5.1 min.", "r²SCAN single point with band energies, 3 runs (16 atoms, 168 k-points, bands at 95 k-points, spin-polarised): 26 to 31 s each on 16 vCPUs (AMD EPYC), summing to 84 s.", "Together these used 1.7 vCPU-hours."]}}